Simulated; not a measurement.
{"formula": "CsCoScSe3", "space_group": "Cmcm", "property": "refractive index and optical absorption", "method": {"name": "r²SCAN+rVV10 by independent particles, moved to HSE06's gap, without excitons, local fields, phonons or spin–orbit coupling", "program": "dft", "known_error": "We have no test on magnets, and in our tests on 54 other crystals with direct gaps over 1.2 eV, it missed the refractive index measured below the gap by 3% on average."}, "notes": ["HSE06 can open a false gap in a magnetic chalcogenide, pnictide or intermetallic compound of V, Cr, Fe, Co or Ni that is really a metal, or make a real gap far too wide: in one of our tests three times the measured one.", "The onsets share the error of HSE06's gap. In our tests on 44 magnetic insulators of 3d metals, HSE06 missed the measured gap, mostly an edge of absorption, by 0.7 eV on average, and was usually too wide.", "The remaining notes are on the crystal's structure and ground state.", "r²SCAN's large moments can open a gap in a chalcogenide or pnictide of Fe, Co or Ni that is really a metal, as FeSe is, though a real gap may also be over twice as wide.", "r²SCAN+rVV10 can choose the wrong magnetic order, or give one to a crystal that really has none."], "caution": "Some of these results are doubtful; see the notes after them.", "values": {"refractive_index_at_long_wavelengths": 2.46, "electronic_permittivity": 6.04, "refractive_index_at_589_nm": 2.98, "refractive_index_at_589_nm_by_polarisation": {"along a": 3.39, "along b": 2.36, "along c": 3.1}, "birefringence_at_long_wavelengths": 0.349, "birefringence_at_589_nm": 1.023, "abbe_number": null, "onset_of_direct_absorption_at_1_per_μm_eV": 2.12, "onset_above_band_gap_eV": 0.01, "onset_of_direct_absorption_at_10_per_μm_eV": 2.44, "direct_absorption_at_589_nm_per_μm": 0, "efficiency_of_an_ideal_solar_cell_0.5_μm_thick_by_direct_absorption_percent": 20.1}, "structure": {"cell": {"a": 3.94, "b": 15.848, "c": 10.371}, "sites": [["Cs", "4c", 0, 0.2578, 0.25], ["Co", "4c", 0, 0.5351, 0.25], ["Sc", "4a", 0, 0, 0], ["Se", "4c", 0, 0.9464, 0.25], ["Se", "8f", 0, 0.3866, 0.5539]], "relaxed_in": "r²SCAN+rVV10", "starting_structure": "a calculated one, made by putting other elements into a structure from the Materials Project or the Crystallography Open Database and relaxing it with the learned potential PET-OMat"}, "ground_state": {"method": "r²SCAN+rVV10", "program": "dft", "energy_above_hull_meV_per_atom": 0, "magnetic_order": "antiferromagnetic"}, "notes_on_the_results": {"notes": ["Every transition is moved up by 1.30 eV, which makes the least direct gap 2.12 eV, as in HSE06. That is also its band gap, to within 0.02 eV.", "The transition across r²SCAN+rVV10's least direct gap is weak: its Kane energy 2|p|²/m is 0.28 eV, as a mean over polarisations (0.85 along a, 0.00 along b and 0.00 along c). The first transition at that point whose mean Kane energy is 1 eV or more lies 1.63 eV higher.", "Some polarisation reaches 1 per μm at 2.12 eV, and at 2.87 eV all of them do, a spread of 0.75 eV. By axis, it is first reached at 2.12 eV along a, 2.87 eV along b and 2.23 eV along c.", "Up to 9 eV, the mean ε₂, smoothed by 0.1 eV, has 7 peaks, of which the lowest in energy and the most prominent are 3.2 at 2.5 eV, 5.5 at 3.6 eV, 5.0 at 4.9 eV and 5.8 at 6.0 eV.", "The mean index rises by 0.1035 from 656 to 486 nm, for an Abbe number of 19.3, which doesn't count, since the crystal absorbs at or near those wavelengths.", "Sunlight (AM1.5G) offers 12.3 mA/cm² above the band gap of 2.11 eV, of which a film 500 nm thick on a mirror, with no reflection at its front, absorbs 12.1. With only the radiative loss of a perfect absorber with that gap, a film's efficiency would be 20.1%. That is as uncertain as the absorption near the edge.", "The shift exceeds the gap that it corrects, so the strength of the absorption near the edge is uncertain. Where that absorption is strong, the index is uncertain too, even at long wavelengths. In a magnet one shift for all transitions is crude, and those within an ion's own shell, which colour many such crystals, are missing."]}, "run_times": {"this_property": ["HSE06 single point with band energies (24 atoms, 12 k-points, bands at 11 k-points, spin-polarised): 2.2 min on 32 vCPUs (Intel Xeon).", "r²SCAN+rVV10 single point with independent-particle optics (24 atoms, 60 k-points, 326 bands, k·p interpolation between the k-points, spin-polarised): 2.4 min on 16 vCPUs (AMD EPYC).", "r²SCAN+rVV10 single point with independent-particle optics (24 atoms, 60 k-points, 1 k-point for the optics, 77 empty bands, spin-polarised): 3.1 min on 16 vCPUs (Intel Xeon).", "Together these used 2.7 vCPU-hours."]}}